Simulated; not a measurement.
{"formula": "CaScOsO6", "space_group": "P-31c", "property": "band gap", "method": {"name": "HSE06, without phonons or spin–orbit coupling", "program": "dft", "known_error": "In our one test on a magnet of a 4d or 5d metal HSE06's gap was about 2 eV wider than the measured one, and in 44 magnetic insulators of 3d metals it missed by 0.7 eV on average."}, "notes": ["The least direct gap is taken within one spin.", "HSE06's band edges were sought on its k-mesh, at points where the ground state's bands lie at or near their edges, and where its own levels pointed to a narrower gap. So a place that symmetry doesn't fix is usually taken from those bands, and is only rough.", "HSE06 with spin–orbit coupling isn't set up here for magnets.", "Spin–orbit coupling, which is left out, may change this gap.", "An atomic sphere holds only a third to three quarters of a 4d or 5d ion's spin.", "Coordinates of k are in the reciprocal axes of the conventional cell.", "The remaining notes are on the crystal's structure and ground state.", "Without a U, r²SCAN can turn an insulating oxide or halide with moments into a metal.", "The magnetic orders were compared without spin–orbit coupling, which is strong on Os, and can change which is lowest.", "r²SCAN can give a metal moments that are too large, or that the real one lacks, and can choose the wrong order."], "caution": "Some of these results are doubtful; see the notes after them.", "values": {"band_gap_eV": 0.92, "gap_type": "indirect", "valence_top_at": "near k = (0.2, 0.2, 0)", "conduction_bottom_at": "Γ", "least_direct_gap_eV": 0.98, "least_direct_gap_at": "Γ", "band_gap_with_spin_orbit_eV": null, "sizes_of_the_largest_moments_within_atomic_spheres_μB": {"Os": 0.45}}, "structure": {"cell": {"a": 5.255, "c": 9.815}, "sites": [["Ca", "2b", 0, 0, 0], ["Sc", "2c", "1/3", "2/3", 0.25], ["Os", "2d", "2/3", "1/3", 0.25], ["O", "12i", 0.0298, 0.3783, 0.6423]], "relaxed_in": "r²SCAN", "starting_structure": "a calculated one from the Alexandria database"}, "ground_state": {"method": "r²SCAN", "program": "dft", "energy_above_hull_meV_per_atom": 42, "band_gap_eV": 0.0, "band_gap_with_spin_orbit_eV": 0.0, "magnetic_order": "ferromagnetic"}, "notes_on_the_results": {"notes": ["Both edges belong to the majority spin.", "HSE06's state is the lower of two that were found with the d or f orbitals filled differently, by 21 meV per atom.", "HSE06 can hold up moments and open a false gap in a compound of a 4d or 5d metal that is really a metal, as many ruthenates and molybdates are.", "The structure was relaxed as a metal's, since r²SCAN leaves it no gap.", "The remaining notes are on the crystal's structure and ground state.", "The Os ions lie on a symmetry axis and, by a rough count from the net moment, may have their d level partly filled. Uniform strains that split it led to no clearly lower state, but no run started from a Jahn–Teller distortion that alternates from ion to ion. So r²SCAN could have missed a gap that needs such a distortion, or an order of the orbitals or charges."]}, "run_times": {"this_property": ["HSE06 single point with band energies, 3 runs (18 atoms, 75 k-points, spin-polarised): from 2.2 min (bands at 11 k-points) to 4.6 min (bands at 10 k-points) on 16 vCPUs, summing to 9.4 min.", "PBEsol+U single point (18 atoms, 12 k-points, spin-polarised): 18 s on 4 vCPUs (Intel Xeon).", "PBEsol+U search for the lowest filling of the orbitals (18 atoms, 12 k-points, spin-polarised, light settings): 3.5 min on 4 vCPUs (Intel Xeon).", "PBEsol+U single point, 5 runs (18 atoms, 12 k-points, spin-polarised): 13 to 22 s each on 4 vCPUs (Intel Xeon), summing to 80 s.", "Together these used 2.8 vCPU-hours."]}}